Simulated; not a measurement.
{"formula": "RuAsSe", "space_group": "P2_1", "property": "band gap", "method": {"name": "HSE06, without phonons or spin–orbit coupling, but for the values that name the coupling", "program": "dft"}, "notes": ["Coordinates of k are in the reciprocal axes of the conventional cell."], "values": {"band_gap_eV": 1.69, "gap_type": "indirect", "valence_top_at": "zone-boundary point k = (0.5, 0, 0)", "conduction_bottom_at": "Γ", "least_direct_gap_eV": 1.91, "least_direct_gap_at": "zone-boundary point k = (0.5, 0, 0)", "band_gap_with_spin_orbit_eV": 1.65}, "structure": {"cell": {"a": 6.12, "b": 6.09, "c": 6.201, "beta": 112.98}, "sites": [["Ru", "2a", 0.2243, 0, 0.4571], ["Ru", "2a", 0.2247, 0.4985, 0.9591], ["As", "2a", 0.1553, 0.1397, 0.0737], ["As", "2a", 0.3501, 0.6332, 0.3758], ["Se", "2a", 0.1603, 0.3748, 0.5672], ["Se", "2a", 0.3461, 0.8808, 0.8799]], "relaxed_in": "r²SCAN", "starting_structure": "a calculated one from the Open Quantum Materials Database"}, "ground_state": {"method": "r²SCAN", "program": "dft", "energy_above_hull_meV_per_atom": 33, "band_gap_eV": 1.05, "magnetic_order": "none"}, "notes_on_the_results": {"notes": ["The gap with spin–orbit coupling is HSE06's, less the 0.04 eV that the coupling takes from the gap in r²SCAN on this structure.", "The remaining notes are on the crystal's structure and ground state.", "The crystal lies 33 meV per atom above another structure of this formula, one from our own calculations in space group P2_1/c."], "on_the_method": {"known_error": "In our tests on 13 compounds of Ru, Rh or Os without moments, to which it gave under 2.3 eV, HSE06's gap was always wider than the measured one, by 0.35 eV on average."}}, "run_times": {"this_property": ["HSE06 single point with band energies (12 atoms, 72 k-points, bands at 9 k-points): 93 s on 16 vCPUs (AMD EPYC).", "r²SCAN+SOC single point with band energies (12 atoms, 48 k-points, with a search for the band edges over many further k-points): 57 s on 16 vCPUs (AMD EPYC).", "Together these used 40 vCPU-minutes.", "Of these, the runs added for a study of the band edges with spin–orbit coupling (methods run: r²SCAN+SOC) used 15 vCPU-minutes.", "A calculation may also rest on runs that weren't added for it."]}}